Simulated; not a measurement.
{"material": "amorphous La₅₃Ti₄₇ oxide", "nominal_atomic_percent": {"La": 19.38, "O": 63.44, "Ti": 17.18}, "how_its_cells_were_made": "The learned potential PET-MAD-S 1.6 cooled 6 melts of about 101 atoms (starting temperature 3600 to 4000 K) at 79 to 250 K/ps, with its pressure corrected to DFT's, to 45% of their starting temperature, and then to 300 K in a few ps. VASP, in r²SCAN+rVV10 without spin, then relaxed each glass's atoms and volume at 0 K. Springs kept the hot anions from pairing. So fast a quench leaves more disorder than a real glass has, and the composition may really crystallise or unmix.", "cells": 6, "density": {"method": "The volume that VASP's r²SCAN+rVV10 gave after the learned potential's quench.", "known_error": "It was 4% from the measured density (root mean square) in 45 oxide glasses and dense films.", "g_per_cm3": 5.31}, "thermal_conductivity": {"method": "Calculated by the harmonic theory of Allen and Feldman, in r²SCAN+rVV10 without spin, by our plane-wave PAW DFT code. That relaxed each cell's atoms again at its volume, to 0.003 eV/Å, and found its force constants by perturbation theory, at 500 eV and Γ. They were interpolated to 4×4×4 wavevectors, with the long-ranged forces of the Born charges. A mode's diffusivity sums its couplings to the others by the heat flux, and we gave that sum's delta function a Gaussian's standard deviation of 0.95 to 1.1 meV, which is four spacings of the lower half of the modes. The modes have Bose–Einstein statistics, and the structure is frozen at every temperature. Anharmonicity, the long free paths of sound waves, any electrons' heat and a film's interfaces are left out.", "known_error": "It usually reads low, and it failed its check on films. For about 55 bulk oxide glasses at room temperature, it gave a median 0.8 of the measured value, and 0.65 to 1.1 for eight in ten. About a quarter of those were measured as diffusivities, which we multiplied by our own heat capacities. For 19 oxide and nitride films the median was 0.8 too, but that range was 0.5 to 1.6, and it predicted the changes between one laboratory's films no better than assuming none. In–Zn and In–Ga–Zn oxides read 0.45 to 0.75, and no oxide of Hf or Zr could be checked. Other temperatures are nearly unchecked, and the cold values can be much lower still, as Si₃N₄'s was at 100 K.", "numerical_tests": "In tests on three to fourteen oxide cells each, other k-points, a higher cutoff or HSE06 moved the value at 300 K by under 2%. Twice the atoms moved Al₂O₃'s by 2%, and SiO₂'s by −1 ± 8%. VASP's force constants, with our own sum, agreed within 3% in two cells.", "cautions": ["Some of these results are doubtful; see the notes after them."], "at_300_k_w_per_m_k": 0.788, "its_standard_error_over_the_cells": 0.01, "by_cell_at_300_k_w_per_m_k": {"1": 0.819, "2": 0.794, "3": 0.781, "4": 0.744, "5": 0.758, "6": 0.834}, "thermal_diffusivity_at_300_k_mm2_per_s": 0.344, "by_temperature_w_per_m_k": {"100 K": 0.398, "150 K": 0.547, "200 K": 0.656, "250 K": 0.733, "300 K": 0.788, "400 K": 0.857, "500 K": 0.895, "600 K": 0.917}, "notes_on_the_results": {"cautions": ["In cell 1, the Bragg reflections are near or over our limit for a glass, so there may be some crystalline order.", "In cells 1 and 6, some interpolated modes away from Γ are imaginary, and are left out."]}}, "minimum_thermal_conductivity": {"method": "Cahill and Pohl's formula, for comparison, with the speeds of sound from Voigt's averages of VASP's r²SCAN+rVV10 elastic constants. For those a learned potential proposed how the ions follow a strain.", "known_error": "For about 75 oxides and nitrides, the value at 300 K was a median 1.0 times the measured one, and 0.7 to 1.6 for eight in ten. Such cells' Young's moduli average about a fifth under the measured ones, so the speeds are probably a tenth low.", "longitudinal_and_transverse_speeds_km_per_s": [5.09, 2.6], "at_300_k_w_per_m_k": 0.88, "at_high_temperature_w_per_m_k": 0.98}, "thermodynamics": {"method": "Our harmonic sums over the same r²SCAN+rVV10 modes of our DFT code, at constant volume.", "known_error": "They weren't checked against measurements. They leave out anharmonicity, expansion, the glass transition and the configurational entropy.", "heat_capacity_j_per_g_k": {"100 K": 0.192, "150 K": 0.282, "200 K": 0.348, "250 K": 0.396, "300 K": 0.431, "400 K": 0.474, "500 K": 0.498, "600 K": 0.512}, "vibrational_entropy_at_300_k_j_per_k_and_mole_of_atoms": 21.7, "zero_point_energy_mev_per_atom": 62.8}, "vibrations": {"method": "Our sums over the same harmonic r²SCAN+rVV10 modes and Allen–Feldman diffusivities of our DFT code, with the cells pooled. A participation ratio is 1 where all atoms share a mode's energy equally.", "known_error": "They weren't checked against measurements. In four cells of various glasses, VASP's wavenumbers agreed within about 5 cm⁻¹ (root mean square). So small a cell describes the lowest band poorly, and overstates a localised mode's participation ratio.", "columns": ["per cent of the modes", "their mean diffusivity in mm²/s", "per cent of the conductivity at 300 K", "their mean participation ratio at Γ", "per cent of the infrared intensity at Γ, by the Born charges of every cell"], "by_wavenumber_per_cm": {"0 to 50": [2.2, 0.79, 6.5, 0.17, 0.3], "50 to 100": [8.9, 0.487, 15.9, 0.22, 1.3], "100 to 150": [10.4, 0.384, 14.3, 0.28, 3.5], "150 to 200": [9.5, 0.311, 10.3, 0.42, 7.2], "200 to 250": [9.2, 0.273, 8.4, 0.43, 8.1], "250 to 300": [8.9, 0.282, 8.0, 0.41, 8.7], "300 to 350": [8.7, 0.292, 7.7, 0.38, 10.1], "350 to 400": [7.9, 0.319, 7.2, 0.37, 11.5], "400 to 450": [6.9, 0.312, 5.7, 0.36, 7.2], "450 to 500": [5.5, 0.309, 4.2, 0.32, 7.1], "500 to 550": [4.7, 0.307, 3.2, 0.29, 6.8], "550 to 600": [3.6, 0.322, 2.4, 0.26, 8.0], "600 to 650": [3.4, 0.331, 2.1, 0.25, 7.6], "650 to 700": [3.0, 0.353, 1.7, 0.27, 5.7], "700 to 750": [2.8, 0.311, 1.3, 0.22, 3.2], "750 to 800": [2.6, 0.212, 0.7, 0.14, 2.0], "800 to 850": [1.6, 0.136, 0.2, 0.09, 1.3], "850 to 900": [0.2, 0.064, 0.0, 0.05, 0.2]}}, "dielectric_response": {"method": "Perturbation theory in r²SCAN+rVV10 by our DFT code, on a shifted 2×2×2 mesh, with the ions' part from the harmonic modes at Γ. One soft mode can dominate that part in a cell, so these are medians over every cell.", "known_error": "These weren't themselves checked against measurements. In 356 oxide cells both constants were a median 2% above those of a method in VASP, whose static constant erred by about 25% against measured oxides. That one was 1.6 to 1.8 times too high for five of nine films with much La or Zr, and only 0.4 to 0.6 of the four highest measured constants, those of Nb₂O₅, SrTa₂O₆, LaLuO₃ and a bismuth borate.", "electronic_dielectric_constant": 4.52, "static_dielectric_constant": 24.9, "mean_born_charges_e": {"La": 4.29, "O": -2.52, "Ti": 4.46}}, "notes_on_the_results": {"remarks": ["1 of the 6 melts showed Bragg peaks at first, and ended amorphous only when cooled again, faster."]}, "run_times": ["r²SCAN+rVV10 relaxation, perturbation theory with a field and Allen–Feldman sums in our DFT code, 6 runs (96 to 104 atoms): 570 to 669 s each on 16 vCPUs (AMD EPYC)."]}